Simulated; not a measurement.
{"formula": "TiTa14Ru", "space_group": "Cmmm", "property": "orbital make-up of the electronic states", "method": {"name": "r²SCAN, with Löwdin's projections of the states", "program": "our DFT code", "known_error": "In our tests on 61 crystals, our DFT code and VASP agreed within 0.05 eV on a centre and 1 point on a share nine times in ten, but another choice of orbitals often changes a share by 10 to 60% of itself, and typically moves a centre by 0.1 eV, or by 0.3 for an early metal's d and 0.7 for a metal's p."}, "notes": ["Our DFT code projects the states on free atoms' orbitals, made orthogonal by Löwdin's method, and our own script averages over energy, so counts and shares are approximate.", "A shell's centre is the mean energy of the middle 80% of its filled states, over all its element's atoms, and its marks are the means around their 10% and 90% points. Its count includes its share of the bonds, so a formally empty shell has one too.", "Energies are from the Fermi level, and states are counted down to −12 eV, or −17 for Ti 3d and Ta 5d. A shell may have gaps between its marks, so its centre is a mean and needn't be a level. Weight in a distant band can pull a mark far out, and the centre too.", "Densities of states are of both spins, and are converged to about 5%, except beside narrow peaks and in dips. Those at the Fermi level are averaged over about 0.1 eV, so beside a steep edge they take in its tail.", "The rest of the states lies in shells that aren't named, such as most elements' outer s, or in no orbital, as between the atoms. Most metals' empty p shells aren't projected on, so their neighbours' counts and shares take in part of that weight.", "These states are calculated without spin–orbit coupling, which would split Ta 5d.", "The remaining notes are on the crystal's structure and ground state.", "r²SCAN can give a metal moments that are too large, or that the real one lacks, and can choose the wrong order."], "caution": "The crystal's structure or ground state is in some doubt; see the notes after the results.", "structure": {"cell": {"a": 6.58, "b": 9.281, "c": 9.237}, "sites": [["Ti", "2a", 0, 0, 0], ["Ta", "2c", 0.5, 0, 0.5], ["Ta", "2d", 0, 0, 0.5], ["Ta", "4e", 0.25, 0.25, 0], ["Ta", "4f", 0.25, 0.25, 0.5], ["Ta", "8n", 0, 0.2448, 0.2486], ["Ta", "8o", 0.2559, 0, 0.2425], ["Ru", "2b", 0.5, 0, 0]], "relaxed_in": "r²SCAN", "starting_structure": "a calculated one from the Alexandria database"}, "values": {"filled_shells": {"Ti 3d": {"electrons_per_atom": 2.9, "centre_eV": -1.37, "lower_mark_eV": -3.5, "upper_mark_eV": -0.2}, "Ta 5d": {"electrons_per_atom": 4.0, "centre_eV": -1.83, "lower_mark_eV": -3.9, "upper_mark_eV": -0.4}, "Ru 4d": {"electrons_per_atom": 7.2, "centre_eV": -2.83, "lower_mark_eV": -4.2, "upper_mark_eV": -1.3}}, "states_at_the_fermi_level_per_eV_per_atom": 1.09, "mean_states_per_eV_per_atom_in_ranges_from_the_fermi_level": {"−1.5 to 0 eV": 1.36, "−0.3 to 0 eV": 1.27, "0 to 0.3 eV": 0.98, "0 to 1.5 eV": 0.66}, "shares_at_the_fermi_level_percent": {"Ta 5d": 74, "Ti 3d": 9, "Ru 4d": 2, "the rest": 15}, "states_at_the_fermi_level_per_eV_per_atom_of_its_element": {"Ti 3d": 1.58, "Ta 5d": 0.92, "Ru 4d": 0.36}}, "ground_state": {"method": "r²SCAN", "program": "our DFT code", "energy_above_hull_meV_per_atom": 49, "magnetic_order": "ferromagnetic", "kind_of_order_is_decided_in_this_method": false}, "notes_on_the_results": {"notes": ["Within 1.5 eV of the Fermi level the density of states, per eV and atom and averaged over about 0.1 eV, is highest (1.55) at −1.45 eV. It stays above half of that from −1.83 to +0.53 eV, which reaches beyond those 1.5 eV. Within 1.5 eV of the Fermi level it is lowest (0.33) at +0.90 eV.", "The remaining notes are on the crystal's structure and ground state.", "The magnetic order is undecided, since the lowest states are too close to rank with confidence."]}, "run_times": {"this_property": ["Our DFT code, r²SCAN single point with density of states (16 atoms, 196 k-points, 1,008-point k-mesh for the density of states, spin-polarised): 2.5 min on 16 vCPUs (AMD EPYC)."]}}